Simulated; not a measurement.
{"formula": "ScRhAl", "space_group": "Imma", "property": "relaxed structure and formation energy", "method": {"name": "r²SCAN", "program": "dft", "known_error": "On alloys and other crystals with few anions or none in our tests, it missed measured formation enthalpies by 0.05 eV per atom and volumes by 1.5% on average. Its competing phases and elements may have used any of our builds. Put on one zero, their energies agreed within 0.13 meV per atom in nine of ten, but about one magnetic run in fifty ended in another state."}, "notes": ["A learned potential took the relaxation's first steps, and DFT finished it. No distortion of lower symmetry was looked for, except any that an order of spins or orbitals brings, so the crystal may be unstable against one.", "The hull is built from a list of measured and predicted phases of these elements, in the same method. Most of those were relaxed by a learned potential and then loosely by DFT, which in a few left the potential's cell as it was.", "In our tests the cohesive energies of 22 transition metals missed by 0.4 eV per atom on average, and a compound carries its elements' errors in proportion.", "The states at the Fermi level are averaged over about 0.1 eV.", "The formation energy is relative to hcp Sc (ferromagnetic in r²SCAN, unlike the real metal; the moments lower that metal by about 40 meV per Sc atom), fcc Rh and fcc Al."], "values": {"formation_energy_eV_per_atom": -0.931, "energy_above_hull_meV_per_atom": 72, "cohesive_energy_eV_per_atom": 5.28, "band_gap_eV": 0.0, "states_at_fermi_level_per_eV_per_atom": 0.63, "unenhanced_sommerfeld_coefficient_mJ_per_K2_per_mol_of_atoms": 1.48, "density_g_per_cm3": 5.86, "volume_Å3_per_atom": 16.53, "magnetic_order": "none", "dimensions_of_bonding": 3, "is_polar": false, "nearest_neighbours_Å": {"Rh–Al": 2.56, "Sc–Rh": 2.87}, "neighbours": {"Sc": "6 Rh (2 at 2.87 and 4 at 3.10 Å), 6 Al (2 at 2.97 and 4 at 3.15 Å) and 4 Sc (2 at 3.05 and 2 at 3.33 Å)", "Rh": "4 Al at 2.56 Å, 2 Rh at 2.75 Å and 6 Sc (2 at 2.87 and 4 at 3.10 Å) [icosahedron]", "Al": "4 Rh at 2.56 Å, 2 Al at 2.61 Å and 6 Sc (2 at 2.97 and 4 at 3.15 Å) [icosahedron]"}, "lowest_mixture_of_other_formulas": [{"formula": "Sc6Rh5Al7", "space_group": "P6_3/mcm", "share_of_atoms": 0.75, "formation_energy_eV_per_atom": -0.96, "structure_is_by_analogy": true}, {"formula": "ScRh2Al", "space_group": "Fm-3m", "share_of_atoms": 0.167, "formation_energy_eV_per_atom": -1.161, "structure_is_from": "the Materials Project"}, {"formula": "ScRh", "space_group": "Pm-3m", "share_of_atoms": 0.083, "formation_energy_eV_per_atom": -1.075, "structure_is_from": "the Materials Project"}], "energy_above_that_mixture_meV_per_atom": 72}, "structure": {"cell": {"a": 5.222, "b": 5.501, "c": 6.905}, "sites": [["Sc", "4e", 0, 0.25, 0.6356], ["Rh", "4a", 0, 0, 0], ["Al", "4c", 0.25, 0.25, 0.25]], "relaxed_in": "r²SCAN", "before_relaxation": {"source": "a calculated one from the Alexandria database", "space_group": "Imma", "cell": {"a": 5.247, "b": 5.527, "c": 6.944}, "sites": [["Sc", "4e", 0, 0.25, 0.6349], ["Rh", "4a", 0, 0, 0], ["Al", "4c", 0.25, 0.25, 0.25]]}}, "notes_on_the_results": {"notes": ["Another structure of this formula, one from Alexandria in space group Pnma, lies 39 meV per atom below the crystal. That structure has a formation energy of −0.970 eV per atom and 16.9 Å³ per atom, and is listed with 12 atoms in its primitive cell. On its own mesh of k-points, that structure's gap is zero in r²SCAN.", "No lower state came from starting with parallel or opposed spins."]}, "run_times": {"relaxation_and_ground_state": ["The learned potential PET-MAD, first guess at the structure, which DFT may not use (6 atoms): 11 s on 4 vCPUs (Intel Xeon).", "r²SCAN single point, 11 runs: from 5 s (6 atoms, 7×7×7 k-mesh, light settings) to 58 s (12 atoms, 192 k-points, spin-polarised, light settings) on 4 vCPUs (Intel Xeon), summing to 4.3 min.", "r²SCAN single point, 2 runs (12 atoms, 192 k-points, spin-polarised, light settings): 6 to 7 s each on 16 vCPUs (AMD EPYC).", "r²SCAN relaxation (6 atoms, 432 k-points, 5 steps): 28 s on 4 vCPUs (Intel Xeon).", "r²SCAN single point with band energies (6 atoms, 8×8×8 k-mesh, bands at 371 k-points): 9 s on 16 vCPUs (Intel Xeon).", "Together these used 26 vCPU-minutes."]}}